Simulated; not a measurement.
{"formula": "BAs", "space_group": "F-43m", "property": "a dopant's or impurity's charge states, levels and formation energy", "of": {"defect": "interstitial Ag"}, "series": ["Guests between the atoms in BAs (F-43m)", "Ag between the atoms in different crystals"], "results": {"r²SCAN": {"method": {"name": "r²SCAN supercell at one k-point, searched from several starting structures in PBEsol, corrected for its size, and set against HSE06's band edges, with the energies of the states that are stable or nearly so from a larger supercell of 128 atoms at four k-points", "program": "VASP 6.6.1 for the supercells and the alignment of the band edges, and our DFT code for the host's permittivities, gap in HSE06 and competing phases, with our own scripts for the search, the relaxations and the size correction", "known_error": "As it's run here, against 10 measured levels of interstitials (all in Si or Ge), this method was 0.08 eV off on average, or 7% of the gap (18% at worst), where guessing mid-gap is 27% off. Any that it didn't find in the gap (2) count as at its edge. That passed our mark. As it's run here, against 33 measured levels of 4d and 5d metals on a site (21 in Si or Ge), this method was 0.18 eV off on average, or 14% of the gap (35% at worst), and mostly too high, where guessing mid-gap is 26% off. Any that it didn't find in the gap (5) count as at its edge. That passed our mark. The tests of the method as it's run here weren't blind: the calculation, and our rules for which values count, were refined after results on those cases had been seen, though nothing was fitted to them. Formation energies were checked only for 8 interstitial 3d metals in Si, and were 0.43 eV (16%) from measured ones on average, and mostly too low.", "formation_energies": "They are VASP's, all lowered by 0.07 eV, which is our DFT code's difference from it on single points at a charge of +1, each with its own elements. That is because VASP's PAW files here are lighter."}, "values": {"host_band_gap_in_HSE06_eV": 1.83, "stable_charges": [1, 0], "transition_levels": [{"charges": "+1/0", "rests_on": "a hydrogen-like model with r²SCAN's band mass", "above_valence_band_eV": 1.78, "below_conduction_band_eV": 0.05, "kind": "shallow donor"}], "formation_energy_with_fermi_level_at_valence_band_top_eV": {"+1": 5.58, "0": 7.37}, "formation_energy_with_fermi_level_in_mid_gap_eV": 6.5, "growth_for_these_energies": {"favours_the_defect": "most", "chemical_potentials_from_elements_at_0_K_eV": {"Ag": 0.0}, "in_equilibrium_with": ["elemental Ag"]}}, "bader_charges": {"method": "Bader's partition of r²SCAN's density in our DFT code, on VASP's structures and spins, in units of e. They are usually much smaller than formal charges.", "by_the_cell's_charge": {"+1": {"guest": 0.21, "nearest_neighbours": [{"element": "B", "count": 4, "mean_charge": 0.09, "in_the_perfect_crystal": 0.21}, {"element": "As", "count": 6, "mean_charge": -0.22, "in_the_perfect_crystal": -0.21}]}}}, "second_code": {"method": "Our DFT code repeated the stable states in r²SCAN as single points on VASP's structures and spins, with its own PAW files and its own energies of the elements. It then searched each for a lower electronic state, with the spin free and the atoms held. The structures, the band edges, any change in a larger supercell and any hydrogen-like estimate are taken from the first calculation, so those aren't checked.", "formation_energy_from_the_elements_in_mid_gap": {"VASP_eV": 6.56, "dft_eV": 6.5, "difference_as_percent": -1.0}, "search_by_charge": {"+1": "It found no state more than 0.05 eV lower."}}}, "HSE06": {"method": {"name": "HSE06 supercell at one k-point, with the atoms relaxed from where r²SCAN left them after a search in PBEsol, and corrected for its size, with r²SCAN's changes of energy in a larger supercell of 128 atoms at four k-points", "program": "Our DFT code, after the semilocal runs in VASP 6.6.1, with our own scripts for the search, the relaxations and the size correction", "known_error": "As it's run here, against 9 measured levels of interstitials (all in Si or Ge), this method was 0.13 eV off on average, or 12% of the gap (28% at worst), where guessing mid-gap is 26% off. Any that it didn't find in the gap (2) count as at its edge. That missed our pass mark, since it lacked over a fifth of the levels. It gave no value for 1 more. As it's run here, against 33 measured levels of 4d and 5d metals on a site (21 in Si or Ge), this method was 0.12 eV off on average, or 10% of the gap (32% at worst), and mostly too high, where guessing mid-gap is 26% off. Any that it didn't find in the gap (6) count as at its edge. That passed our mark. The tests of the method as it's run here weren't blind: the calculation, and our rules for which values count, were refined after results on those cases had been seen, though nothing was fitted to them."}, "values": {"host_band_gap_eV": 1.83, "stable_charges": [1, 0], "transition_levels": [{"charges": "+1/0", "rests_on": "a hydrogen-like model with r²SCAN's band mass", "above_valence_band_eV": 1.78, "below_conduction_band_eV": 0.05, "kind": "shallow donor"}]}}, "DD-RSH-CAM": {"method": {"name": "DD-RSH-CAM supercell at one k-point, with the atoms relaxed from where r²SCAN left them after a search in PBEsol, and corrected for its size, with r²SCAN's changes of energy in a larger supercell of 128 atoms at four k-points", "program": "Our DFT code, after the semilocal runs in VASP 6.6.1, with our own scripts for the search, the relaxations and the size correction", "known_error": "As it's run here, against 9 measured levels of interstitials (all in Si or Ge), this method was 0.23 eV off on average, or 20% of the gap (54% at worst), and mostly too high, where guessing mid-gap is 26% off. Any that it didn't find in the gap (2) count as at its edge. That missed our pass mark, since it lacked over a fifth of the levels. It gave no value for 1 more. As it's run here, against 31 measured levels of 4d and 5d metals on a site (21 in Si or Ge), this method was 0.17 eV off on average, or 13% of the gap (32% at worst), and mostly too high, where guessing mid-gap is 25% off. Any that it didn't find in the gap (6) count as at its edge. That passed our mark. It gave no value for 2 more. The tests of the method as it's run here weren't blind: the calculation, and our rules for which values count, were refined after results on those cases had been seen, though nothing was fitted to them."}, "values": {"host_band_gap_eV": 1.79, "stable_charges": [1, 0], "transition_levels": [{"charges": "+1/0", "rests_on": "a hydrogen-like model with r²SCAN's band mass", "above_valence_band_eV": 1.75, "below_conduction_band_eV": 0.05, "kind": "shallow donor"}]}}}, "agreement": "The functionals r²SCAN, HSE06 and DD-RSH-CAM agree that this defect can turn positive (a donor level), and that it is stable at a charge of +1 and 0. A level counts here however deep it is, and needn't dope the crystal. The one level that can be compared is (+1/0): r²SCAN, HSE06 and DD-RSH-CAM make it shallow by the same hydrogen-like model, and differ by 1% of the gap. These results aren't independent: the hybrids start from r²SCAN's structures and spins, or from each other's, and try no other charge, and r²SCAN takes HSE06's band edges.", "formation_energy_from_the_elements_in_mid_gap": {"about": "The guest comes from its element at 0 K, and any atom that it replaces returns to its own, so no compound limits their chemical potentials. The Fermi level is in the middle of HSE06's gap, and each method has its own lowest charge there. The elements have r²SCAN's structures and magnetic orders in each method, but for weak moments and moves worth under 0.05 eV, and any change that r²SCAN found in a larger supercell is added in each. Unless it's noted otherwise, the r²SCAN and rev-vdW-DF2 values are VASP's, shifted by our DFT code's difference from it on single points in r²SCAN. The HSE06 value comes from the same code and supercells as its levels, with no dispersion forces. The rev-vdW-DF2 value comes from single points in VASP on r²SCAN's structures and spins, at each charge within 0.5 eV of the lowest in r²SCAN. HSE06's and rev-vdW-DF2's formation energies haven't been checked against measurements.", "r²SCAN": {"program": "VASP, shifted towards our DFT code", "charge": 1, "energy_eV": 6.5}, "HSE06": {"program": "our DFT code", "charge": 1, "energy_eV": 6.4, "by_charge_with_fermi_level_at_valence_band_top_eV": {"+1": 5.48}}, "rev-vdW-DF2": {"program": "VASP, shifted towards our DFT code", "charge": 1, "energy_eV": 6.36}, "agreement": {"on_the_sign": "they agree", "spread_eV": 0.14, "spread_as_percent_of_the_mean_size": 2}}, "explaining_quantities": {"about": "These are for the first supercell, and the charges that came out stable, except those whose energy is only an estimate. Each functional relaxes from the last one's structure, and stops once it's predicted to gain under 8 meV more (16 in r²SCAN, after its first step), so distances may be a few hundredths of an Å off its own minimum, or still the last one's. One k-point can split bonds that should be equal, by as much as 6% for a soft centre in a narrow gap, and so a splitting of that size doesn't show a real distortion. A guest's move off its site may be false too. Orbitals are Kohn–Sham ones at the supercell's one k-point, which misses the band edges, and count from that functional's own valence-band top with no correction for the cell's charge, so they aren't transition levels. The nearest atoms needn't all be bonded.", "host_band_edges_on_r²SCAN's_structure_with_the_mean_potentials_aligned": {"r²SCAN": {"valence_band_top_eV": 0.0, "conduction_band_bottom_eV": 1.37}, "HSE06": {"valence_band_top_eV": -0.3, "conduction_band_bottom_eV": 1.52}}, "host_static_permittivity_in_r²SCAN_principal_values": [9.4, 9.4, 9.4], "r²SCAN": {"moments_and_shares": "within VASP's atomic spheres", "by_charge": {"+1": {"no_atom_moved_in_this_functional": true, "nearest_atoms_Å": {"B": [2.18, 2.19, 2.2, 2.21], "As": [2.49, 2.53, 2.53, 2.53, 2.55, 2.58]}, "largest_move_of_a_host_atom_Å": 0.15, "the_cell's_moment_μB": 0, "highest_filled_orbital": {"eV": -0.32, "percent_on_the_guest": 3}, "lowest_empty_orbital": {"eV": 1.84, "percent_on_the_guest": 5}}}}, "HSE06": {"moments_and_shares": "Hirshfeld's and Voronoi's, in our DFT code", "by_charge": {"+1": {"no_atom_moved_in_this_functional": true, "nearest_atoms_Å": {"B": [2.18, 2.19, 2.2, 2.21], "As": [2.49, 2.53, 2.53, 2.53, 2.55, 2.58]}, "largest_move_of_a_host_atom_Å": 0.15, "the_cell's_moment_μB": 0, "highest_filled_orbital": {"eV": -0.39, "percent_on_the_guest": 2}, "lowest_empty_orbital": {"eV": 2.33, "percent_on_the_guest": 2}}}}, "DD-RSH-CAM": {"moments_and_shares": "Hirshfeld's and Voronoi's, in our DFT code", "by_charge": {"+1": {"no_atom_moved_in_this_functional": true, "nearest_atoms_Å": {"B": [2.18, 2.19, 2.2, 2.21], "As": [2.49, 2.53, 2.53, 2.53, 2.55, 2.58]}, "largest_move_of_a_host_atom_Å": 0.15, "the_cell's_moment_μB": 0, "highest_filled_orbital": {"eV": -0.38, "percent_on_the_guest": 2}, "lowest_empty_orbital": {"eV": 2.29, "percent_on_the_guest": 2}}}}}, "structure": {"host": {"relaxed_in": "r²SCAN", "relaxed_by": "our DFT code", "cell": {"a": 4.784}, "sites": [["B", "4a", 0, 0, 0], ["As", "4c", 0.25, 0.25, 0.25]], "starting_structure": "a measured one from the Crystallography Open Database"}, "defect_in_r²SCAN": {"supercell_vectors_Å": [[-7.177, 0.0, 7.177], [0.0, 7.177, 7.177], [-7.177, 7.177, 0.0]], "the_16_nearest_atoms_from_the_guest_by_charge_Å": {"+1": [["B", -1.29, 1.27, -1.21], ["B", 1.28, -1.3, -1.21], ["B", 1.25, 1.23, 1.33], ["B", -1.25, -1.26, 1.32], ["As", -0.01, -0.01, -2.49], ["As", -0.03, 2.53, 0.05], ["As", 2.53, -0.04, 0.05], ["As", -2.53, 0.01, 0.05], ["As", 0.02, -2.54, 0.05], ["As", 0.0, -0.01, 2.58], ["B", 1.21, 1.2, -3.56], ["B", -1.22, -1.23, -3.56], ["B", 1.21, 3.61, -1.16], ["B", 3.61, 1.2, -1.16], ["B", -3.62, -1.22, -1.16], ["B", -1.21, -3.63, -1.15]]}}}, "notes": {"on all the methods": ["Charges from +3 to −1 were calculated, in a supercell of 54 atoms whose images lie 10.1 Å apart. There, at one mean-value k-point, away from Γ, VASP relaxed 29 defect structures with PBEsol, and then, with r²SCAN, the best at each charge that the defect held. A relaxation stops, often at its first step in the second functional, once it is predicted to gain under 4 meV more in the first or 8 meV in the second (16 after its first step), and that gain is counted. One that runs out of steps may have up to 50 meV left. The size correction (after Kumagai and Oba) uses a static permittivity of 9.4. Of the structures in PBEsol, 16 began from random places, at a charge of +1. An earlier best structure at each such charge was also relaxed further in PBEsol, towards a tolerance of 0.2 meV. Where PBEsol left other forms near the best there, the lowest few were relaxed in r²SCAN too. That stage found no clearly lower state that is counted.", "At a charge of +1, it has 4 B at 2.18 to 2.21 Å and 6 As at 2.49 to 2.58 Å.", "Only its likeliest places and some random ones were calculated, so a lower one may have been missed.", "A guest that takes a host atom's site, and leaves that atom between the others, can count as this defect too, but the search often misses such forms. The values aren't compared with those of the two as separate defects, which may cost less.", "Only the nearest neighbours are listed, so longer bonds may be left out.", "Every value leaves out spin–orbit coupling, which in r²SCAN narrows the host's gap by 0.07 eV (5%).", "The host was relaxed with its symmetry kept. On a coarser k-mesh that both codes took, VASP's gap with the supercell's PAW files differs from our DFT code's in HSE06 by +0.004 eV (+0.2%), and in DD-RSH-CAM by +0.047 eV (+2.6%). The conduction-band bottom is set by our DFT code's gap, so depths below it from VASP's cells would change by as much against VASP's own.", "DD-RSH-CAM's share of exact exchange comes from the electronic permittivity in r²SCAN, and wasn't made self-consistent. Fitted to the screening in the random-phase approximation on r²SCAN's bands, its inverse range is 1.37 Å⁻¹.", "The search can still miss a lower structure. In 91 settled defects of a random sample, twelve further random starting structures at each charge that they held lowered the least energy at some Fermi level by over 0.1 eV in 11, in r²SCAN's first supercell. The median of those falls was 0.4 eV (17% of the gap), and the largest 1.9 eV. Counting unstable charges too, 27 of 424 states fell by over 0.1 eV. This record's search had one more round than was tested there, and how often that still misses a structure wasn't measured.", "To scale any error here, 0.1 eV is 5.5% of this crystal's gap in HSE06. The tests and other runs of ours that the methods' notes cite mostly used earlier builds of the programs."], "on r²SCAN": ["Aligned by the mean electrostatic potential, HSE06's valence-band top lies 0.30 eV below r²SCAN's, and its conduction-band bottom 0.15 eV above r²SCAN's, whose gap is 1.37 eV with the supercell's settings. Unless it is said below, a deep level stays put while those edges move, so its depth changes by that edge's shift.", "With r²SCAN, VASP also relaxed the states that are stable or nearly so in a larger supercell, of 128 atoms whose images lie 13.5 Å apart, and corrected them likewise. That changed their energies by −0.12 eV at +1. In that cell they and the perfect crystal were last relaxed with four k-points in place of one, which by itself changed their energies by up to 0.01 eV. The results include those changes, while the structures are the first cell's. Any other charge takes the change of the nearest one that was repeated. Counting from the valence-band top, the first cell alone gave (+1/0) shallow, about 0.046 eV from the conduction-band bottom by a hydrogen-like model. A still larger cell might move the formation energy by up to as much again, either way.", "The level (+1/0) is shallow: no deeper state of its electron was found by a search that began in PBEsol, and a hydrogen-like model with a calculated band mass of 0.29 free-electron masses binds it by roughly 0.046 eV.", "Where Ag has a partly filled d or f shell, its levels are less sure, since r²SCAN misplaces such a shell.", "The chemical potentials rest on energies at 0 K in r²SCAN, by our DFT code, of the elements, the host and any competing phases, each relaxed within its symmetry and searched for lower magnetic states in small cells. Those phases were picked from lists of known and predicted crystals by earlier calculations and learned potentials' estimates, so one may have been missed. Unmeasured cells that seem to be only the host with a little of the guest weren't counted."], "on HSE06": ["Our DFT code then relaxed the perfect cell and two of the defect's structures in HSE06, on the same lattice. The perfect cell's atoms hardly moved. The valence-band top is the perfect cell's highest level, moved by HSE06's step from its k-point to the true top, and the gap of 1.8 eV is HSE06's by our DFT code.", "At each structure's end our DFT code searched for a lower electronic state, with the net spin free. The atoms were held in that search, so it can miss a state that is lower only once they have moved. For the states that count it found none more than 0.03 eV lower.", "With r²SCAN, VASP also relaxed the states that are stable or nearly so in a larger supercell, of 128 atoms whose images lie 13.5 Å apart, and corrected them likewise. That changed their energies by −0.12 eV at +1. In that cell they and the perfect crystal were last relaxed with four k-points in place of one, which by itself changed their energies by up to 0.01 eV. HSE06 wasn't run in that cell, and its energies at those charges are given the same changes. Any other charge takes the change of the nearest one that was repeated.", "As the Fermi level rises through the gap, the defect's charge goes from +1 to 0. (+1/0) is shallow: no deeper state of its electron was found, and a hydrogen-like model with a calculated band mass of 0.29 free-electron masses binds it by roughly 0.046 eV. No negative state was found to be stable in the gap.", "Counting from the valence-band top, the study from r²SCAN's energies, in the same gap, has (+1/0) shallow, about 0.046 eV from the conduction-band bottom by a hydrogen-like model.", "In HSE06 some of the charge is in a band at a charge of 0, so that state is left out.", "The defect's own relaxation in HSE06 gained 0.00 eV at +1.", "Where Ag has a partly filled d or f shell, its levels are less sure, since its starting structures and spins come from semilocal functionals, and a hybrid too can misplace such a shell.", "These further numbers aren't settled. A state at a charge of 0 isn't counted, since some of the charge is in a band. If it is counted, then by HSE06's own states, at +1 and 0, (+1/0) lies 0.15 eV inside the conduction band. The energy of so spread an electron depends on the cell. At its one k-point, the perfect crystal's lowest empty level lies 0.59 eV above the conduction-band bottom, and the electron gains up to 0.18 eV by exchange with itself.", "A shallow level's depth isn't the hybrid's own, since the model takes the mass and permittivity that the study in r²SCAN used."], "on DD-RSH-CAM": ["Our DFT code then relaxed the perfect cell and two of the defect's structures in DD-RSH-CAM, on the same lattice. The perfect cell's atoms hardly moved. The valence-band top is the perfect cell's highest level, moved by DD-RSH-CAM's step from its k-point to the true top, and the gap of 1.8 eV is DD-RSH-CAM's by our DFT code. DD-RSH-CAM's share of exact exchange falls from 100% at short range to 11% at long range, which is the inverse of the crystal's electronic permittivity, and is half way between at 0.3 Å.", "At each structure's end our DFT code searched for a lower electronic state, with the net spin free. The atoms were held in that search, so it can miss a state that is lower only once they have moved. For the states that count it found none more than 0.03 eV lower.", "With r²SCAN, VASP also relaxed the states that are stable or nearly so in a larger supercell, of 128 atoms whose images lie 13.5 Å apart, and corrected them likewise. That changed their energies by −0.12 eV at +1. In that cell they and the perfect crystal were last relaxed with four k-points in place of one, which by itself changed their energies by up to 0.01 eV. DD-RSH-CAM wasn't run in that cell, and its energies at those charges are given the same changes. Any other charge takes the change of the nearest one that was repeated.", "As the Fermi level rises through the gap, the defect's charge goes from +1 to 0. (+1/0) is shallow: no deeper state of its electron was found, and a hydrogen-like model with a calculated band mass of 0.29 free-electron masses binds it by roughly 0.046 eV. No negative state was found to be stable in the gap.", "Counting from the valence-band top, the study from r²SCAN's energies, in HSE06's gap of 1.8 eV, has (+1/0) shallow, about 0.046 eV from the conduction-band bottom by a hydrogen-like model.", "In DD-RSH-CAM some of the charge is in a band at a charge of 0, so that state is left out.", "The defect's own relaxation in DD-RSH-CAM gained 0.00 eV at +1.", "Where Ag has a partly filled d or f shell, its levels are less sure, since its starting structures and spins come from semilocal functionals, and a hybrid too can misplace such a shell.", "These further numbers aren't settled. A state at a charge of 0 isn't counted, since some of the charge is in a band. If it is counted, then by DD-RSH-CAM's own states, at +1 and 0, (+1/0) lies 0.07 eV inside the conduction band. The energy of so spread an electron depends on the cell. At its one k-point, the perfect crystal's lowest empty level lies 0.58 eV above the conduction-band bottom, and the electron gains up to 0.22 eV by exchange with itself.", "A shallow level's depth isn't the hybrid's own, since the model takes the mass and permittivity that the study in r²SCAN used."]}, "run_times": ["HSE06 single point, with a search for lower states, in our DFT code (54 atoms): 266 s on 8 vCPUs (Intel Xeon).", "HSE06 relaxation, with a search for lower states, in our DFT code, 3 runs (54 to 55 atoms): 72 to 385 s each on 8 vCPUs (Intel Xeon).", "HSE06 band edges of the host in our DFT code (2 atoms): 5 s on 16 vCPUs (AMD EPYC).", "DD-RSH-CAM single point, with a search for lower states, in our DFT code (54 atoms): 127 s on 8 vCPUs (AMD EPYC).", "DD-RSH-CAM relaxation, with a search for lower states, in our DFT code, 3 runs (54 to 55 atoms): 134 to 514 s each on 8 vCPUs (Intel Xeon).", "DD-RSH-CAM band edges of the host in our DFT code (2 atoms): 6 s on 16 vCPUs (AMD EPYC).", "HSE06 single point of a reference in our DFT code (1 atoms): 9 s on 8 vCPUs (AMD EPYC).", "r²SCAN single point, with a search for lower states, in our DFT code, 2 runs (54 to 55 atoms): 25 to 32 s each on 8 vCPUs (AMD EPYC).", "r²SCAN single point of a reference in our DFT code (1 atoms): 5 s on 8 vCPUs (AMD EPYC)."]}